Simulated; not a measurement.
{"formula": "Y3Ni2Zn9", "space_group": "Immm", "property": "relaxed structure and formation energy", "method": {"name": "r²SCAN", "program": "dft", "known_error": "On alloys and other crystals with few anions or none in our tests, it missed measured formation enthalpies by 0.05 eV per atom and volumes by 1.5% on average. Its competing phases and elements may have used any of our builds. Put on one zero, their energies agreed within 0.13 meV per atom in nine of ten, but about one magnetic run in fifty ended in another state."}, "notes": ["A learned potential took the relaxation's first steps, and DFT finished it. No distortion of lower symmetry was looked for, except any that an order of spins or orbitals brings, so the crystal may be unstable against one.", "The hull is built from a list of measured and predicted phases of these elements, in the same method. Most of those were relaxed by a learned potential and then loosely by DFT, which in a few left the potential's cell as it was.", "In our tests the cohesive energies of 22 transition metals missed by 0.4 eV per atom on average, and a compound carries its elements' errors in proportion.", "The states at the Fermi level are averaged over about 0.1 eV.", "A label such as Y1 counts that element's sites, in the structure's order.", "The formation energy is relative to hcp Y (ferromagnetic in r²SCAN, unlike the real metal; the moments lower that metal by about 40 meV per Y atom), ferromagnetic fcc Ni and hcp Zn.", "Our list of phases has no other structure of this formula, so none was compared."], "values": {"formation_energy_eV_per_atom": -0.372, "energy_above_hull_meV_per_atom": 35, "cohesive_energy_eV_per_atom": 2.87, "band_gap_eV": 0.0, "states_at_fermi_level_per_eV_per_atom": 0.59, "unenhanced_sommerfeld_coefficient_mJ_per_K2_per_mol_of_atoms": 1.39, "density_g_per_cm3": 6.89, "volume_Å3_per_atom": 16.75, "magnetic_order": "none", "dimensions_of_bonding": 3, "is_polar": false, "nearest_neighbours_Å": {"Zn–Zn": 2.48, "Ni–Zn": 2.5, "Y–Ni": 2.94, "Y–Zn": 2.94}, "neighbours": {"Y1": "12 Zn (4 at 2.94 and 8 at 3.18 Å)", "Y2": "2 Ni at 2.94 Å and 14 Zn at 3.00 to 3.39 Å", "Ni": "8 Zn (2 at 2.50, 4 at 2.63 and 2 at 2.70 Å) and 2 Y at 2.94 Å", "Zn1": "4 Zn at 2.48 Å, 4 Ni at 2.70 Å and 4 Y at 3.20 Å", "Zn2": "5 Zn at 2.48 to 3.08 Å, 2 Ni at 2.63 Å and 4 Y (1 at 2.94, 2 at 3.00 and 1 at 3.39 Å)", "Zn3": "4 Zn (2 at 2.49, 1 at 2.55 and 1 at 2.77 Å), 1 Ni at 2.50 Å and 5 Y (2 at 3.06, 2 at 3.18 and 1 at 3.21 Å)"}, "shortest_distances_of_other_pairs_Å": {"Ni–Ni": 3.37, "Y–Y": 3.83}, "lowest_mixture_of_other_formulas": [{"formula": "YZn2", "space_group": "Imma", "share_of_atoms": 0.403, "formation_energy_eV_per_atom": -0.453, "structure_is_by_analogy": true}, {"formula": "Y2Ni3Zn14", "space_group": "R-3m", "share_of_atoms": 0.319, "formation_energy_eV_per_atom": -0.35, "structure_is_from": "our own calculations"}, {"formula": "YNi2Zn3", "space_group": "P6/mmm", "share_of_atoms": 0.277, "formation_energy_eV_per_atom": -0.407, "structure_is_by_analogy": true}], "energy_above_that_mixture_meV_per_atom": 35}, "structure": {"cell": {"a": 4.221, "b": 8.906, "c": 12.475}, "sites": [["Y", "2a", 0, 0, 0], ["Y", "4i", 0, 0, 0.3068], ["Ni", "4h", 0, 0.1893, 0.5], ["Zn", "2d", 0.5, 0, 0.5], ["Zn", "8l", 0, 0.2815, 0.1236], ["Zn", "8l", 0, 0.3571, 0.339]], "relaxed_in": "r²SCAN", "before_relaxation": {"source": "a calculated one from the Alexandria database", "space_group": "Immm", "cell": {"a": 4.267, "b": 9.018, "c": 12.601}, "sites": [["Y", "2a", 0, 0, 0], ["Y", "4i", 0, 0, 0.3065], ["Ni", "4h", 0, 0.1876, 0.5], ["Zn", "2d", 0.5, 0, 0.5], ["Zn", "8l", 0, 0.2816, 0.125], ["Zn", "8l", 0, 0.3579, 0.3392]]}}, "notes_on_the_results": {"notes": ["The relaxed crystal is itself among the listed phases, one from Alexandria.", "No lower state came from starting with parallel or opposed spins."]}, "run_times": {"relaxation_and_ground_state": ["The learned potential PET-OMat, first guess at the structure, which DFT may not use (14 atoms): 9 s on 4 vCPUs (Intel Xeon).", "r²SCAN single point, 11 runs: from 8 s (14 atoms, 135 k-points, light settings) to 2.0 min (28 atoms, 90 k-points, spin-polarised, light settings) on 4 vCPUs, summing to 6.8 min.", "r²SCAN single point, 2 runs: 7 s (14 atoms, 400 k-points) and 21 s (28 atoms, 72 k-points, spin-polarised, light settings) on 16 vCPUs (AMD EPYC).", "r²SCAN relaxation (14 atoms, 189 k-points, 7 steps): 10 s on 16 vCPUs (AMD EPYC).", "r²SCAN relaxation (14 atoms, 400 k-points, 4 steps): 95 s on 4 vCPUs (Intel Xeon Platinum 8259CL).", "r²SCAN single point with band energies (14 atoms, 288 k-points, bands at 166 k-points): 13 s on 16 vCPUs (AMD EPYC).", "Together these used 48 vCPU-minutes."]}}